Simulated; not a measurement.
{"material": "amorphous Zn₆₇Ge₂₈Al₅ oxide", "nominal_atomic_percent": {"Al": 2.17, "Ge": 12.15, "O": 56.62, "Zn": 29.07}, "how_its_cells_were_made": "The learned potential PET-MAD-S 1.6 cooled 6 melts of about 98 atoms (starting temperature 3100 to 3500 K) at 67 to 76 K/ps, with its pressure corrected to DFT's, to 45% of their starting temperature, and then to 300 K in a few ps. VASP, in r²SCAN+rVV10 without spin, then relaxed each glass's atoms and volume at 0 K. Springs kept the hot anions from pairing. So fast a quench leaves more disorder than a real glass has, and the composition may really crystallise or unmix.", "cell": "Number 1 of 6. One cell's values scatter about the glass's.", "atoms_in_the_cell": {"Al": 2, "Ge": 12, "O": 56, "Zn": 29}, "structure": {"method": "A learned potential's quench, last relaxed in r²SCAN+rVV10 by our DFT code.", "cubic_cell_side_angstrom": 10.639, "positions_angstrom": {"Al": [[5.32, 3.08, 3.06], [6.95, 8.57, 8.07]], "Ge": [[5.93, 4.23, 5.9], [5.52, 4.92, 0.56], [6.97, 8.93, 3.14], [1.2, 7.8, 0.94], [1.24, 4.52, 7.88], [8.03, 1.32, 3.73], [7.32, 5.42, 8.65], [2.01, 5.44, 3.0], [7.48, 2.86, 10.3], [7.78, 6.46, 5.4], [1.53, 1.41, 7.7], [4.57, 0.38, 1.77]], "O": [[5.5, 9.44, 8.47], [5.06, 1.54, 7.92], [3.34, 6.0, 4.11], [1.37, 1.42, 0.63], [4.34, 4.64, 9.87], [6.17, 6.84, 8.59], [3.49, 9.7, 2.25], [0.37, 8.9, 2.01], [7.43, 1.12, 9.94], [6.06, 3.12, 0.65], [6.22, 10.46, 1.96], [2.37, 3.01, 7.81], [1.79, 5.4, 6.35], [2.23, 5.91, 8.8], [7.17, 5.47, 10.6], [10.54, 3.84, 6.91], [2.24, 8.67, 10.43], [6.93, 2.49, 3.19], [5.06, 4.66, 2.27], [7.98, 7.78, 4.16], [9.04, 5.78, 8.73], [2.08, 8.57, 4.85], [7.94, 7.76, 6.71], [2.1, 4.32, 1.59], [6.99, 2.82, 6.06], [9.71, 10.34, 0.01], [7.84, 10.3, 7.38], [5.17, 6.79, 0.78], [1.69, 3.89, 4.04], [9.03, 5.29, 5.06], [8.1, 8.42, 9.43], [10.59, 1.37, 8.46], [9.11, 1.86, 4.99], [4.77, 3.44, 4.72], [2.52, 0.11, 8.36], [0.74, 4.09, 9.61], [9.06, 0.81, 2.41], [4.22, 0.59, 0.09], [4.57, 4.65, 7.0], [5.38, 8.18, 3.4], [7.07, 3.63, 8.76], [9.09, 3.29, 0.2], [7.25, 5.23, 6.85], [0.54, 6.27, 3.52], [4.24, 10.54, 5.41], [10.51, 6.92, 0.19], [7.34, 10.34, 4.28], [10.22, 9.61, 4.93], [3.5, 7.89, 7.32], [4.1, 1.82, 2.67], [7.72, 8.53, 1.57], [0.35, 8.59, 7.83], [1.44, 0.85, 6.05], [2.44, 6.82, 1.69], [6.28, 5.65, 4.76], [1.44, 0.99, 3.33]], "Zn": [[0.05, 0.91, 4.62], [5.11, 6.26, 3.34], [9.84, 5.09, 10.37], [2.71, 7.02, 5.78], [5.6, 0.46, 9.43], [8.8, 3.54, 6.19], [4.29, 6.28, 8.2], [9.54, 7.52, 8.19], [1.03, 9.45, 6.26], [4.44, 3.22, 8.44], [0.26, 4.93, 5.08], [3.12, 4.23, 5.38], [2.9, 0.9, 4.57], [0.04, 2.3, 10.19], [1.98, 2.52, 2.28], [3.97, 8.09, 1.34], [9.15, 0.03, 8.82], [0.23, 0.24, 1.75], [3.83, 9.11, 4.18], [4.07, 9.94, 7.26], [2.37, 0.06, 10.3], [6.67, 1.18, 6.98], [2.42, 4.9, 10.47], [8.51, 9.45, 5.69], [7.96, 0.12, 0.94], [1.99, 7.91, 8.59], [0.36, 8.18, 3.85], [6.81, 7.5, 0.07], [9.33, 8.5, 0.43]]}}, "density": {"method": "The volume that VASP's r²SCAN+rVV10 gave after the learned potential's quench.", "known_error": "It was 4% from the measured density (root mean square) in 45 oxide glasses and dense films.", "g_per_cm3": 5.13}, "thermal_conductivity": {"method": "Calculated by the harmonic theory of Allen and Feldman, in r²SCAN+rVV10 without spin, by our plane-wave PAW DFT code. That relaxed the cell's atoms again at its volume, to 0.003 eV/Å, and found its force constants by perturbation theory, at 500 eV and Γ. They were interpolated to 4×4×4 wavevectors, with the long-ranged forces of the Born charges. A mode's diffusivity sums its couplings to the others by the heat flux, and we gave that sum's delta function a Gaussian's standard deviation of 1 meV, which is four spacings of the lower half of the modes. The modes have Bose–Einstein statistics, and the structure is frozen at every temperature. Anharmonicity, the long free paths of sound waves, any electrons' heat and a film's interfaces are left out.", "known_error": "It usually reads low, and it failed its check on films. For about 55 bulk oxide glasses at room temperature, it gave a median 0.8 of the measured value, and 0.65 to 1.1 for eight in ten. About a quarter of those were measured as diffusivities, which we multiplied by our own heat capacities. For 19 oxide and nitride films the median was 0.8 too, but that range was 0.5 to 1.6, and it predicted the changes between one laboratory's films no better than assuming none. In–Zn and In–Ga–Zn oxides read 0.45 to 0.75, and no oxide of Hf or Zr could be checked. Other temperatures are nearly unchecked, and the cold values can be much lower still, as Si₃N₄'s was at 100 K.", "at_300_k_w_per_m_k": 0.754, "along_x_y_and_z_at_300_k_w_per_m_k": [0.697, 0.793, 0.77], "by_temperature_w_per_m_k": {"100 K": 0.437, "150 K": 0.567, "200 K": 0.653, "250 K": 0.712, "300 K": 0.754, "400 K": 0.804, "500 K": 0.832, "600 K": 0.849}}, "dielectric_response": {"method": "Perturbation theory in r²SCAN+rVV10 by our DFT code, on a shifted 2×2×2 mesh, with the ions' part from the harmonic modes at Γ. One soft mode can dominate that part in a cell.", "known_error": "These weren't themselves checked against measurements. In 356 oxide cells both constants were a median 2% above those of a method in VASP, whose static constant erred by about 25% against measured oxides. That one was 1.6 to 1.8 times too high for five of nine films with much La or Zr, and only 0.4 to 0.6 of the four highest measured constants, those of Nb₂O₅, SrTa₂O₆, LaLuO₃ and a bismuth borate.", "electronic_dielectric_constant": 3.67, "static_dielectric_constant": 13.5, "mean_born_charges_e": {"Al": 2.93, "Ge": 3.46, "O": -1.94, "Zn": 2.11}}, "run_times": ["r²SCAN+rVV10 relaxation, perturbation theory with a field and Allen–Feldman sums in our DFT code (99 atoms): 639 s on 16 vCPUs (AMD EPYC)."]}